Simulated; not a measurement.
{"formula": "C10H6O4", "space_group": "Fdd2", "property": "electric field gradients and quadrupole couplings", "method": {"name": "r²SCAN+rVV10", "program": "dft", "known_error": "In our tests on 74 crystals, 83 quadrupole couplings of various elements lay typically 10% from the measured ones, and within 25% four times in five, though small ones can be far off."}, "notes": ["The gradients are for atoms at rest. Vzz is the tensor's principal value of largest size. A coupling is the size of eQVzz/h, for the isotope's tabulated quadrupole moment Q (Stone, IAEA, INDC(NDS)-0833, 2021). A site's number counts its element's sites in the structure's order.", "Our tests had no ²H. Where water or a CH₃, NH₃ or NH₄ group turns, a measured coupling is an average, and can be far smaller.", "The remaining notes are on the crystal's structure and ground state.", "In a crystal of molecules, the gap in r²SCAN+rVV10 was typically 35 to 45% narrower than by G₀W₀ in our tests."], "structure": {"cell": {"a": 14.665, "b": 29.849, "c": 3.541}, "sites": [["C", "16b", 0.0014, 0.0256, 0], ["C", "16b", 0.0357, 0.1782, 0.5906], ["C", "16b", 0.0799, 0.4521, 0.6219], ["C", "16b", 0.0873, 0.1426, 0.4733], ["C", "16b", 0.0891, 0.2167, 0.5269], ["H", "16b", 0.0324, 0.3234, 0.205], ["H", "16b", 0.0757, 0.1069, 0.473], ["H", "16b", 0.0723, 0.2511, 0.5884], ["O", "16b", 0.0692, 0.0451, 0.8772], ["O", "16b", 0.0814, 0.4063, 0.5911]], "relaxed_in": "r²SCAN+rVV10", "starting_structure": "a measured one from the Crystallography Open Database"}, "values": {"sites": {"C1": {"Vzz_1e21_V_per_m2": 4.03, "asymmetry": 0.15}, "C2": {"Vzz_1e21_V_per_m2": 1.97, "asymmetry": 0.42}, "C3": {"Vzz_1e21_V_per_m2": 3.49, "asymmetry": 0.59}, "C4": {"Vzz_1e21_V_per_m2": -4.08, "asymmetry": 0.21}, "C5": {"Vzz_1e21_V_per_m2": 3.07, "asymmetry": 0.16}, "H1": {"Vzz_1e21_V_per_m2": 2.93, "asymmetry": 0.06, "isotope": "2H", "quadrupole_coupling_size_MHz": 0.203, "highest_NQR_line_MHz": 0.155}, "H2": {"Vzz_1e21_V_per_m2": 2.84, "asymmetry": 0.1, "isotope": "2H", "quadrupole_coupling_size_MHz": 0.196, "highest_NQR_line_MHz": 0.152}, "H3": {"Vzz_1e21_V_per_m2": 2.95, "asymmetry": 0.04, "isotope": "2H", "quadrupole_coupling_size_MHz": 0.204, "highest_NQR_line_MHz": 0.155}, "O1": {"Vzz_1e21_V_per_m2": -17.7, "asymmetry": 0.12, "Vzz_axis": "at 90° to its shortest bond (to C)", "isotope": "17O", "quadrupole_coupling_size_MHz": 10.9, "highest_NQR_line_MHz": 3.27}, "O2": {"Vzz_1e21_V_per_m2": 13.3, "asymmetry": 0.02, "Vzz_axis": "at 37° to its shortest bond (to C)", "isotope": "17O", "quadrupole_coupling_size_MHz": 8.21, "highest_NQR_line_MHz": 2.46}}}, "ground_state": {"method": "r²SCAN+rVV10", "program": "dft", "energy_above_hull_meV_per_atom": 351, "magnetic_order": "none"}, "notes_on_the_results": {"notes": ["By Löwdin's projections, O1's p orbital along the axis of Vzz holds 1.85 electrons, and the two across it 1.44 each on average; O2's p orbital along the axis of Vzz holds 1.28 electrons, and the two across it 1.66 each on average. These counts move charge from anions to cations, so they compare only between sites with like neighbours, and to about 0.03 electron. In our tests such counts followed large changes of a gradient, but not always those of about 10%.", "The remaining notes are on the crystal's structure and ground state.", "Its volume ends 10% smaller and its cell's c ends 6% shorter than in the measured structure from which it began. The calculation leaves out thermal and zero-point expansion."]}, "run_times": {"this_property": ["r²SCAN+rVV10 single point with electric field gradients (40 atoms, 192 k-points): 28 s on 16 vCPUs (Intel Xeon).", "r²SCAN+rVV10 single point (40 atoms, 192 k-points): 37 s on 16 vCPUs (Intel Xeon).", "Together these used 17 vCPU-minutes."]}}